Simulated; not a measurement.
{"formula": "BiNiV2O8", "space_group": "P-3m1", "property": "relaxed structure and formation energy", "method": {"name": "r²SCAN+U (U = 2.4 eV on Ni and 1 eV on V)", "program": "dft", "known_error": "On oxides and halides with a U in our tests, it missed measured formation enthalpies by 0.03 eV per atom and volumes by 1% on average. Its competing phases and elements may have used any of our builds. Put on one zero, their energies agreed within 0.13 meV per atom in nine of ten, but about one magnetic run in fifty ended in another state."}, "notes": ["A learned potential took the relaxation's first steps, and DFT finished it. No distortion of lower symmetry was looked for, except any that an order of spins or orbitals brings, so the crystal may be unstable against one.", "The values with spin–orbit coupling rest on a further run, with no atom moved and the spins started along c. All the others leave it out. In our tests on four compounds of Pb, formation energies lay 0.12 eV per atom below measured enthalpies on average without the coupling, and 0.03 below with it.", "The hull is built from a list of measured and predicted phases of these elements, in the same method. Most of those were relaxed by a learned potential and then loosely by DFT, which in a few left the potential's cell as it was.", "The energies of the metals with a U, and of O₂, F₂ and Cl₂, each have a shift that is fitted to measured formation enthalpies.", "A label such as O1 counts that element's sites, in the structure's order.", "The formation energy is relative to rhombohedral Bi, Ni's fitted energy, V's fitted energy and O₂'s fitted energy.", "Our list of phases has no other structure of this formula, so none was compared.", "In our tests on oxides of divalent Mn or Ni, the gap in r²SCAN with a U was mostly too narrow, by up to 1.8 eV.", "r²SCAN+U can choose the wrong magnetic order, or give one to a crystal that really has none."], "caution": "Some of these results are doubtful; see the notes after them.", "structure": {"cell": {"a": 5.649, "c": 5.991}, "sites": [["Bi", "1a", 0, 0, 0], ["Ni", "1b", 0, 0, 0.5], ["V", "2d", "1/3", "2/3", 0.203], ["O", "2d", "1/3", "2/3", 0.9351], ["O", "6i", 0.1596, 0.8404, 0.2797]], "relaxed_in": "r²SCAN+U (U = 2.4 eV on Ni and 1 eV on V)", "before_relaxation": {"source": "a calculated one from the Alexandria database", "space_group": "P-3m1", "cell": {"a": 5.753, "c": 6.045}, "sites": [["Bi", "1a", 0, 0, 0], ["Ni", "1b", 0, 0, 0.5], ["V", "2d", "1/3", "2/3", 0.202], ["O", "2d", "1/3", "2/3", 0.931], ["O", "6i", 0.1595, 0.8405, 0.2783]]}}, "values": {"formation_energy_eV_per_atom": -1.792, "energy_above_hull_meV_per_atom": 142, "band_gap_eV": 0.23, "gap_is_direct": false, "least_direct_gap_eV": 0.82, "density_g_per_cm3": 4.99, "volume_Å3_per_atom": 13.8, "magnetic_order": "ferromagnetic", "kind_of_order_is_decided_in_this_method": true, "net_moment_μB_per_formula_unit": 3.0, "formation_energy_with_spin_orbit_eV_per_atom": -1.749, "band_gap_with_spin_orbit_eV": 0.24, "dimensions_of_bonding": 3, "is_polar": false, "nearest_neighbours_Å": {"V–O": 1.61, "Ni–O": 2.04, "Bi–O": 2.29}, "neighbours": {"Bi": "6 O at 2.29 Å", "Ni": "6 O at 2.04 Å [NiO₆ octahedron, angles 83 to 97°]", "V": "4 O (1 at 1.61 and 3 at 1.76 Å) [VO₄ tetrahedron, angles 105 to 113°]", "O1": "1 V at 1.61 Å", "O2": "1 V at 1.76 Å, 1 Ni at 2.04 Å (V–O–Ni 155°) and 1 Bi at 2.29 Å"}, "shortest_distances_of_other_pairs_Å": {"Bi–Ni": 3.0, "Bi–V": 3.48, "Ni–V": 3.72}, "lowest_mixture_of_other_formulas": [{"formula": "BiVO4", "space_group": "I4_1/a", "share_of_atoms": 0.5, "formation_energy_eV_per_atom": -2.045, "structure_is_from": "the Materials Project"}, {"formula": "Ni2V2O7", "space_group": "P2_1/c", "share_of_atoms": 0.458, "formation_energy_eV_per_atom": -1.987, "structure_is_from": "the Materials Project"}, {"formula": "O2", "share_of_atoms": 0.042}], "energy_above_that_mixture_meV_per_atom": 142}, "notes_on_the_results": {"notes": ["Through its 6 O, Bi shares faces with 2 Ni, and corners with 6 V. Through its 6 O, Ni shares faces with 2 Bi, and corners with 6 V. Through its 4 O, V shares corners with 3 Bi and 3 Ni.", "Occupations of the d shells' natural orbitals, out of 1 for each spin, with U = 2.4 eV on Ni and 1 eV on V: Ni, majority 1.00 × 3, 0.99 × 2 and minority 0.99 × 2, 0.94, 0.14 × 2; V, 0.38, 0.34 × 2, 0.29 × 2 in both spins.", "The electrons with a U may settle in several states, and this is the lowest that a search found in this cell.", "The band gap runs from the top of the valence bands at H in the majority spin to the bottom of the conduction bands at Γ in the other. The least direct gap within one spin lies at Γ.", "Spin–orbit coupling changes the gap by at most a third, and on average narrows the direct gaps by under a third of the least one, so the bands are taken not to be inverted by it."]}, "run_times": {"relaxation_and_ground_state": ["The learned potential PET-OMat, first guess at the structure, which DFT may not use (12 atoms): 13 s on 4 vCPUs (AMD EPYC).", "r²SCAN+U single point, 9 runs (12 atoms): from 8 s (5×5×5 k-mesh, light settings) to 23 s (336 k-points, spin-polarised) on 4 vCPUs (AMD EPYC), summing to 1.8 min.", "r²SCAN+U single point, 6 runs (spin-polarised): from 10 s (12 atoms, 384 k-points) to 21 s (24 atoms, 168 k-points) on 16 vCPUs (AMD EPYC), summing to 88 s.", "r²SCAN+U search for the lowest filling of the orbitals, 2 runs (12 atoms, 18 k-points, spin-polarised, light settings): 8 to 16 s each on 4 vCPUs (AMD EPYC).", "r²SCAN+U relaxation (12 atoms, 5×5×5 k-mesh, spin-polarised, 6 steps): 10 s on 16 vCPUs (AMD EPYC).", "r²SCAN+U single point with band energies, 3 runs (12 atoms, 336 k-points, spin-polarised): from 8 s (bands at 21 k-points) to 15 s (bands at 126 k-points) on 16 vCPUs (AMD EPYC), summing to 34 s.", "r²SCAN+U single point with band energies (12 atoms, 5×5×5 k-mesh, bands at 14 k-points, spin-polarised): 15 s on 4 vCPUs (AMD EPYC).", "r²SCAN+U+SOC single point with band energies, 2 runs (12 atoms, 5×5×5 k-mesh): 13 s (with a search for the band edges over many further k-points) and 15 s (bands at 14 k-points) on 16 vCPUs (AMD EPYC).", "Together these used 53 vCPU-minutes."]}}